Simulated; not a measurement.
{"formula": "KAgCr2O7", "space_group": "Pnma", "property": "spin–orbit splittings at the band edges", "method": {"name": "r²SCAN with spin–orbit coupling", "program": "dft", "known_error": "In our tests on 11 semiconductors with no atom heavier than tellurium, r²SCAN's split-off energies were typically 5% under the measured ones (in Carrier and Wei, arXiv:cond-mat/0403409), while its gaps are usually too narrow, and its spin splittings have had only one test against measurement (Sakano et al., arXiv:1205.3005)."}, "notes": ["The bands, and so the gap, were made self-consistent with spin–orbit coupling, with no atom moved.", "The crystal has an inversion, which with time reversal keeps every level twofold, so no band's spins are split.", "Coordinates of k are in the reciprocal axes of the conventional cell.", "The remaining notes are on the crystal's structure and ground state.", "The gap in r²SCAN is typically 20 to 30% too narrow, by our tests."], "values": {"r²SCAN_gap_without_the_coupling_eV": 1.58, "r²SCAN_gap_with_the_coupling_eV": 1.56, "valence_top_at": "zone-boundary point k = (0, 0.5, 0)", "conduction_bottom_at": "near k = (0.33, 0, 0)", "valence_spin_splitting_meV": 0, "valence_spin_splitting_coefficient_α_eV_Å": 0, "conduction_spin_splitting_meV": 0, "conduction_spin_splitting_coefficient_α_eV_Å": 0}, "structure": {"cell": {"a": 15.179, "b": 5.82, "c": 7.446}, "sites": [["K", "4c", 0.2106, 0.25, 0.1455], ["Ag", "4c", 0.4512, 0.25, 0.3437], ["Cr", "4c", 0.1462, 0.25, 0.6766], ["Cr", "4c", 0.4425, 0.25, 0.8064], ["O", "4c", 0.0418, 0.25, 0.5725], ["O", "4c", 0.223, 0.25, 0.5305], ["O", "4c", 0.3615, 0.25, 0.9424], ["O", "8d", 0.057, 0.5208, 0.1794], ["O", "8d", 0.1513, 0.0223, 0.8033]], "relaxed_in": "r²SCAN", "starting_structure": "a measured one from the Crystallography Open Database"}, "ground_state": {"method": "r²SCAN", "program": "dft", "energy_above_hull_meV_per_atom": 0, "magnetic_order": "none"}, "notes_on_the_results": {"notes": ["Without the coupling, neither edge is a threefold level that lies clear of the other bands, so no split-off energy is given."]}, "run_times": {"this_property": ["r²SCAN+SOC single point with band energies (44 atoms, 18 k-points, with a search for the band edges over many further k-points): 49 s on 16 vCPUs (AMD EPYC)."]}}